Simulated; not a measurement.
{"formula": "RaTiTeO6", "space_group": "P-31c", "property": "electric field gradients and quadrupole couplings", "method": {"name": "r²SCAN", "program": "dft", "known_error": "In our tests on 74 crystals, 83 quadrupole couplings of various elements lay typically 10% from the measured ones, and within 25% four times in five, though small ones can be far off."}, "notes": ["The gradients are for atoms at rest. Vzz is the tensor's principal value of largest size. A coupling is the size of eQVzz/h, for the isotope's tabulated quadrupole moment Q (Stone, IAEA, INDC(NDS)-0833, 2021).", "Spin–orbit coupling is left out, which can move the gradients at and beside Te. In our tests it moved some heavy elements' by next to nothing, and Bi's in Bi₂Se₃ by over half.", "We haven't compared a gradient at Ra with measurement, so the known error doesn't cover it.", "The remaining notes are on the crystal's structure and ground state.", "Nearly all the compounds of Ra from which the hull is built are copies of like elements' compounds, so a missing competing phase is likelier than usual.", "The gap in r²SCAN is typically 20 to 30% too narrow, by our tests."], "structure": {"cell": {"a": 5.249, "c": 11.852}, "sites": [["Ra", "2b", 0, 0, 0], ["Ti", "2c", "1/3", "2/3", 0.25], ["Te", "2d", "2/3", "1/3", 0.25], ["O", "12i", 0.0057, 0.3975, 0.6572]], "relaxed_in": "r²SCAN", "starting_structure": "a guess, made by putting other elements into another crystal's structure, with its cell estimated from like compounds, by learned potentials and a fit to DFT's volumes"}, "values": {"sites": {"Ra": {"Vzz_1e21_V_per_m2": -26.1, "asymmetry": 0.0}, "Ti": {"Vzz_1e21_V_per_m2": 0.93, "asymmetry": 0.0, "Vzz_axis": "along c", "isotope": "49Ti", "quadrupole_coupling_size_MHz": 5.55, "highest_NQR_line_MHz": 1.19}, "Te": {"Vzz_1e21_V_per_m2": -0.32, "asymmetry": 0.0}, "O": {"Vzz_1e21_V_per_m2": 9.1, "asymmetry": 0.11, "isotope": "17O", "quadrupole_coupling_size_MHz": 5.63, "highest_NQR_line_MHz": 1.69}}}, "ground_state": {"method": "r²SCAN", "program": "dft", "energy_above_hull_meV_per_atom": 0, "magnetic_order": "none"}, "run_times": {"this_property": ["r²SCAN single point with electric field gradients (18 atoms, 196 k-points): 16 s on 4 vCPUs (Intel Xeon)."]}}